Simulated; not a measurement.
{"formula": "Ho6Cu16Al7", "space_group": "Fm-3m", "property": "plasma frequency and Fermi velocity", "method": {"name": "r²SCAN", "program": "Our DFT code and BoltzTraP2 26.3.1", "known_error": "In our tests on 28 metals, its plasma frequencies missed the measured ones by 13% in the median and were mostly too high, most of all in the magnets Fe and FeSn, at 1.7 and 2.6 times the measured."}, "notes": ["BoltzTraP2 interpolated the bands from 2024 irreducible k-points. The sums over the Fermi surface are at 300 K, without spin–orbit coupling. The plasma frequency is Drude's, unscreened. All electrons are taken to have one mean free path λ, which isn't calculated. Correlations that make electrons heavier are left out.", "The remaining notes are on the crystal's structure and ground state.", "Ho is calculated as trivalent, with its 4f electrons held in the core, so their moment and levels are left out. Its PAW file is pslibrary's, regenerated with an added f projector that was set by agreement with VASP."], "values": {"plasma_frequency_eV": 2.26, "rms_fermi_velocity_1e5_m_per_s": 2.69, "resistivity_times_mean_free_path_1e-16_ohm_m2": 28.4}, "structure": {"cell": {"a": 12.202}, "sites": [["Ho", "24e", 0.2866, 0, 0], ["Cu", "32f", 0.1222, 0.1222, 0.1222], ["Cu", "32f", 0.3264, 0.3264, 0.3264], ["Al", "4a", 0, 0, 0], ["Al", "24d", 0, 0.25, 0.25]], "relaxed_in": "r²SCAN", "starting_structure": "a calculated one from the Materials Project"}, "ground_state": {"method": "r²SCAN", "program": "our DFT code", "energy_above_hull_meV_per_atom": 0, "magnetic_order_without_4f_moments": "none"}, "notes_on_the_results": {"notes": ["On their own k-mesh, these sums have 0.42 states per eV and atom at the Fermi level."]}, "run_times": {"this_property": ["Our DFT code, r²SCAN single point with band energies, 18 runs (29 atoms, 5×5×5 k-mesh): from 16 s (bands at 16 k-points) to 2.6 min (bands at 320 k-points) on 16 vCPUs, summing to 28 min.", "BoltzTraP2, band interpolation and Boltzmann transport, 7 runs (29 atoms, 10 bands): from 3 s (16 irreducible k-points) to 70 s (2,024 irreducible k-points) on 4 vCPUs, summing to 1.8 min.", "Together these used 7.7 vCPU-hours."]}}